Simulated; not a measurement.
{"formula": "Ag4AuSe2", "space_group": "Cc", "property": "relaxed structure and formation energy", "method": {"name": "r²SCAN", "program": "dft", "known_error": "On compounds other than oxides and halides in our tests, it missed measured formation enthalpies by 0.06 eV per atom and volumes by 1.6% on average. Its competing phases and elements may have used any of our builds. Put on one zero, their energies agreed within 0.13 meV per atom in nine of ten, but about one magnetic run in fifty ended in another state."}, "notes": ["The values with spin–orbit coupling rest on a further run, with no atom moved. All the others leave it out.", "The hull is built from a list of measured and predicted phases of these elements, in the same method. Most of those were relaxed by a learned potential and then loosely by DFT, which in a few left the potential's cell as it was.", "In our tests the cohesive energies of 22 transition metals missed by 0.4 eV per atom on average, and a compound carries its elements' errors in proportion.", "The states at the Fermi level are averaged over about 0.1 eV.", "A label such as Ag1 counts that element's sites, in the structure's order.", "The formation energy is relative to fcc Ag, fcc Au and trigonal Se.", "Our list of phases has no other structure of this formula, so none was compared."], "structure": {"cell": {"a": 8.602, "b": 11.944, "c": 6.847, "beta": 126.24}, "sites": [["Ag", "4a", 0, 0.0201, 0], ["Ag", "4a", 0.1084, 0.1827, 0.7763], ["Ag", "4a", 0.1292, 0.3812, 0.3686], ["Ag", "4a", 0.3299, 0.1866, 0.3179], ["Au", "4a", 0.2274, 0.3861, 0.0382], ["Se", "4a", 0.0119, 0.1622, 0.2992], ["Se", "4a", 0.4547, 0.0744, 0.0863]], "relaxed_in": "r²SCAN", "before_relaxation": {"source": "a calculated one from the Alexandria database", "space_group": "Cc", "cell": {"a": 8.649, "b": 12.086, "c": 6.862, "beta": 126.04}, "sites": [["Ag", "4a", 0, 0.0206, 0], ["Ag", "4a", 0.1053, 0.1839, 0.772], ["Ag", "4a", 0.1273, 0.3799, 0.3713], ["Ag", "4a", 0.3254, 0.1864, 0.3142], ["Au", "4a", 0.2228, 0.3872, 0.0337], ["Se", "4a", 0.0053, 0.1637, 0.296], ["Se", "4a", 0.4496, 0.0706, 0.082]]}}, "values": {"formation_energy_eV_per_atom": -0.031, "energy_above_hull_meV_per_atom": 101, "cohesive_energy_eV_per_atom": 2.88, "band_gap_eV": 0.0, "states_at_fermi_level_per_eV_per_atom": 0.34, "unenhanced_sommerfeld_coefficient_mJ_per_K2_per_mol_of_atoms": 0.81, "density_g_per_cm3": 9.2, "volume_Å3_per_atom": 20.27, "magnetic_order": "none", "formation_energy_with_spin_orbit_eV_per_atom": -0.026, "band_gap_with_spin_orbit_eV": 0.0, "states_at_fermi_level_with_spin_orbit_per_eV_per_atom": 0.34, "dimensions_of_bonding": 3, "is_polar": true, "nearest_neighbours_Å": {"Au–Se": 2.59, "Ag–Se": 2.61}, "neighbours": {"Ag1": "2 Se at 2.61 and 2.62 Å, 2 Au at 2.83 and 2.98 Å and 4 Ag at 2.87 to 3.07 Å", "Ag2": "3 Se (1 at 2.75, 1 at 2.87 and 1 at 3.13 Å), 2 Au at 2.79 and 2.83 Å and 4 Ag (1 at 2.87, 1 at 2.95 and 2 at 3.01 Å)", "Ag3": "4 Se at 2.72 to 2.88 Å, 2 Au at 2.84 and 2.94 Å and 3 Ag (1 at 3.00, 1 at 3.03 and 1 at 3.17 Å)", "Ag4": "4 Se (2 at 2.68 to 2.73 and 2 at 3.24 to 3.45 Å), 2 Au at 2.85 and 2.94 Å and 5 Ag at 3.01 to 3.17 Å", "Au": "2 Se at 2.59 and 3.40 Å and 8 Ag at 2.79 to 2.98 Å [1 more Se at 3.71 Å]", "Se1": "7 Ag (6 at 2.61 to 2.88 and 1 at 3.24 Å)", "Se2": "2 Au at 2.59 and 3.40 Å and 6 Ag at 2.72 to 3.45 Å"}, "lowest_mixture_of_other_formulas": [{"formula": "Ag3AuSe2", "space_group": "I4_132", "share_of_atoms": 0.643, "formation_energy_eV_per_atom": -0.148, "structure_is_from": "the Materials Project"}, {"formula": "Ag2Se", "space_group": "P2_12_12_1", "share_of_atoms": 0.214, "formation_energy_eV_per_atom": -0.132, "structure_is_from": "the Materials Project"}, {"formula": "Ag3Au", "space_group": "Pm-3m", "share_of_atoms": 0.143, "formation_energy_eV_per_atom": -0.059, "structure_is_from": "the Materials Project"}], "energy_above_that_mixture_meV_per_atom": 101}, "notes_on_the_results": {"notes": ["DFT reaches this structure both by itself and after a learned potential has taken the relaxation's first steps. No distortion of lower symmetry was looked for, except any that an order of spins or orbitals brings, so the crystal may be unstable against one.", "Through its 2 to 4 Se, each Ag shares edges with 0 to 4 Ag, and corners with 12 to 16 Ag (Ag–Se–Ag 61 to 168°). That count leaves out Au.", "No lower state came from starting with parallel spins."]}, "run_times": {"relaxation_and_ground_state": ["The learned potential PET-MAD, first guess at the structure, which DFT may not use (14 atoms): 12 s on 4 vCPUs (AMD EPYC).", "r²SCAN single point, 3 runs (14 atoms): from 58 s (5×5×5 k-mesh, light settings) to 66 s (36 k-points, spin-polarised) on 4 vCPUs (Intel Xeon), summing to 3.1 min.", "r²SCAN single point, 3 runs (14 atoms): from 25 s to 35 s (both of those: 5×5×5 k-mesh, spin-polarised, light settings) on 16 vCPUs (Intel Xeon), summing to 90 s.", "r²SCAN relaxation, 2 runs (14 atoms): 12 s (60 k-points, 4 steps) and 61 s (150 k-points, 7 steps) on 16 vCPUs (Intel Xeon).", "r²SCAN single point with band energies (14 atoms, 168 k-points, bands at 233 k-points): 63 s on 16 vCPUs (Intel Xeon).", "r²SCAN single point with density of states (14 atoms, 80 k-points, 640-point k-mesh for the density of states): 82 s on 16 vCPUs (Intel Xeon).", "r²SCAN+SOC single point with density of states (14 atoms, 80 k-points, 640-point k-mesh for the density of states): 3.2 min on 16 vCPUs (Intel Xeon).", "Together these used 2.4 vCPU-hours."]}}